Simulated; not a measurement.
{"formula": "Ti2TaCo", "space_group": "P4/mmm", "property": "Bader charges", "method": {"name": "r²SCAN, with Bader's analysis of the density", "program": "our DFT code", "known_error": "In our tests on over 100 crystals, our DFT code's and VASP's mean charges of an element differed by 0.01 e in the median, and by about 0.3 e at most, in perchlorates, where our DFT code's match a calculation with all the electrons."}, "notes": ["A Bader charge is not an oxidation state: in a salt it's usually smaller, and in an alloy it also counts how the atoms share the space.", "Our own script averages the atoms' charges, and gives any maximum of the density on a bond between two like atoms of a non-metal or metalloid to those atoms.", "Electrons between the atoms, as in an electride, count as an atom's unless the density has a maximum there.", "The values leave out spin–orbit coupling.", "The remaining notes are on the crystal's structure and ground state.", "r²SCAN puts the magnetic metals Cr, Fe and Co too low in energy beside many of their compounds, so one that has been made can seem unstable, most of all where that element is among its competing phases.", "r²SCAN can give a metal moments that are too large, or that the real one lacks, and can choose the wrong order."], "caution": "The crystal's structure or ground state is in some doubt; see the notes after the results.", "values": {"mean_charges_e": {"Ti": 1.13, "Ta": -0.87, "Co": -1.39}, "mean_basin_volumes_Å3": {"Ti": 10.8, "Ta": 22.7, "Co": 17.4}}, "structure": {"cell": {"a": 2.979, "c": 6.966}, "sites": [["Ti", "2g", 0, 0, 0.2838], ["Ta", "1c", 0.5, 0.5, 0], ["Co", "1d", 0.5, 0.5, 0.5]], "relaxed_in": "r²SCAN", "starting_structure": "a calculated one from the Alexandria database"}, "ground_state": {"method": "r²SCAN", "program": "our DFT code", "energy_above_hull_meV_per_atom": 41, "magnetic_order": "ferromagnetic", "kind_of_order_is_decided_in_this_method": false}, "notes_on_the_results": {"notes": ["The remaining notes are on the crystal's structure and ground state.", "The magnetic order is undecided, since the lowest states are too close to rank with confidence."]}, "run_times": {"this_property": ["Our DFT code, r²SCAN single point with Bader charges (4 atoms, 3,872 k-points, spin-polarised): 99 s on 4 vCPUs (AMD EPYC)."]}}